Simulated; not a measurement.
{"formula": "Ti2OsPdSb2", "space_group": "I-42d", "property": "Mössbauer parameters", "of": {"nucleus": "189Os"}, "method": {"name": "r²SCAN", "program": "dft", "known_error": "These runs use's own PAW data, which differ from the ground state's."}, "notes": ["The parameters are for atoms at rest. Velocities are for the γ ray of 36.2 keV. The coupling is eQVzz, for the ground level's tabulated quadrupole moment Q of +860 mb (Stone, IAEA, INDC(NDS)-0833, 2021).", "The isomer shift is against a source of ¹⁸⁹Ir, from the density at the nucleus by a straight line that is fitted to the measured shifts of 5 sites. So few sites, none of them in an alloy, make the known error itself unsure, and three of them are complex ions, which we calculated in salts of our own choice. We haven't compared this nucleus's calculated couplings with measured ones.", "Spin–orbit coupling is left out, which can move the gradients at and beside Os and Sb. In our tests it moved some heavy elements' by next to nothing, and Bi's in Bi₂Se₃ by over half."], "caution": "The crystal's structure or ground state is in some doubt; see the notes after the results.", "structure": {"cell": {"a": 6.165, "c": 12.3}, "sites": [["Ti", "8d", 0.2396, 0.25, 0.125], ["Os", "4a", 0, 0, 0], ["Pd", "4b", 0, 0, 0.5], ["Sb", "8d", 0.7505, 0.25, 0.125]], "relaxed_in": "r²SCAN", "starting_structure": "a calculated one from the Open Quantum Materials Database"}, "values": {"sites": {"Os": {"isomer_shift_mm_per_s": -0.24, "quadrupole_coupling_mm_per_s": 0.95, "Vzz_1e21_V_per_m2": 1.33, "asymmetry": 0, "Vzz_axis": "along c"}}}, "ground_state": {"method": "r²SCAN", "program": "dft", "energy_above_hull_meV_per_atom": 0, "magnetic_order": "none"}, "notes_on_the_results": {"notes": ["By Löwdin's projections in the DFT code, Os's d orbitals hold 7.32 electrons, and dxy + dx²−y² − (dxz + dyz)/2 − dz² is +0.02, with z along the axis of Vzz. These counts move charge from anions to cations, so they compare only between sites with like neighbours, and to about 0.03 electron. A positive imbalance makes Vzz more positive, but uneven p orbitals, which aren't counted, often outweigh it.", "The remaining notes are on the crystal's structure and ground state.", "Without spin–orbit coupling, a narrow gap in r²SCAN of a compound of Sb, Te, Hg or Tl can be too wide as well as too narrow."]}, "run_times": {"this_property": ["r²SCAN single point with electric field gradients (12 atoms, 200 k-points): 49 s on 4 vCPUs (Intel Xeon).", "r²SCAN single point (12 atoms, 200 k-points): 42 s on 4 vCPUs (Intel Xeon).", "Together these used 6.1 vCPU-minutes."]}}